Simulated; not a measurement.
{"formula": "Ge", "space_group": "Fd-3m", "property": "point defect", "of": {"defect": "B on Ge's site", "site": ["Ge", "8a", 0.125, 0.125, 0.125]}, "method": {"name": "HSE06 supercell at one k-point, with the atoms held where r²SCAN left them after a search in PBEsol, and corrected for its size", "program": "VASP 6.6.1, with our DFT code for the band gap and the permittivities, and pydefect 0.10.1 for the correction", "known_error": "Only two deep acceptors' levels were checked, which were 0.06 and 0.13 eV deeper than measured."}, "notes": ["Only the nearest neighbours are listed, so longer bonds may be left out."], "caution": "Some of these results are doubtful; see the notes after them.", "values": {"host_band_gap_eV": 1.42, "stable_charges": [0, -1], "transition_levels": [{"charges": "0/-1", "above_valence_band_eV": null, "below_conduction_band_eV": null}]}, "structure": {"origin_choice": 2, "cell": {"a": 15.249}, "sites": [["Ge", "8a", 0.125, 0.125, 0.125], ["Ge", "32e", 0.2169, 0.2169, 0.2169], ["Ge", "96g", 0.0674, 0.0674, 0.3704]], "relaxed_in": "r²SCAN", "starting_structure": "a calculated one from the Materials Project"}, "ground_state": {"method": "r²SCAN", "program": "our DFT code", "energy_above_hull_meV_per_atom": 45, "magnetic_order": "none"}, "notes_on_the_results": {"notes": ["Charges from +1 to −1 were calculated, in a supercell of 68 atoms whose images lie 10.8 Å apart. There, at one mean-value k-point, away from Γ, VASP relaxed eight defect structures with PBEsol, and then, with r²SCAN, the best at each charge that the defect held. A relaxation stops, often at its first step in the second functional, once it is predicted to gain under 4 meV more in the first or 8 meV in the second, and that gain is counted. One that runs out of steps may have up to 50 meV left. The size correction (after Kumagai and Oba) uses a static permittivity of 11.6. Of three sites it is on the one that is lowest at a charge of −1, by 0.12 and 0.24 eV in PBEsol. Its other charges were started only there, and on another site its levels may differ.", "VASP then ran HSE06 on three of the defect's structures and on the perfect cell, with the atoms held. Those are the states that were stable in r²SCAN or might become so, and the hybrid hasn't tested any other charge. The valence-band top is the perfect cell's highest level, moved by r²SCAN's step from its k-point to the true top, and the gap of 1.4 eV is HSE06's by our DFT code.", "A carrier is widely spread in the hybrid. In so small a cell its exchange with itself and the size correction then make its level too deep, so that isn't settled. In our tests such acceptors came out 0.15 to 0.35 eV deeper than measured.", "As the Fermi level rises through the gap, the defect's charge goes from 0 to −1. (0/−1) isn't settled, and came out 0.17 eV above the valence-band top and 1.25 eV below the conduction-band bottom. No positive state was found to be stable in the gap (though the crossing (+1/0) lies only 0.03 eV inside the valence band).", "Counting from the valence-band top, the study from r²SCAN's energies, in the same gap, has (0/−1) at 0.08 eV.", "At a charge of −1, it has 4 Ge at 2.12 Å, where Ge had 4 Ge at 2.43 Å. At a charge of 0, with one unpaired electron, it has 4 Ge at 2.11 Å, where Ge had 4 Ge at 2.43 Å.", "At a charge of 0 a carrier has a wide orbital, which in so small a cell gains up to 0.07 eV too much by exchange with itself, so it may be bound that much less.", "The remaining notes are on the crystal's structure and ground state.", "Another structure of this formula, a measured one (COD 9011999) in space group Fd-3m too but with its atoms arranged differently, lies 44 meV per atom below the crystal.", "At its size, the gap in r²SCAN is typically 20 to 40% too narrow, by our tests, and can be under half the real one."]}, "run_times": {"this_property": ["Our DFT code, r²SCAN single point (34 atoms, 16 k-points): 17 s on 4 vCPUs (AMD EPYC).", "Our DFT code, HSE06 single point with band energies (34 atoms, 16 k-points, bands at 1 k-point): 1.9 min on 32 vCPUs (AMD EPYC).", "Our DFT code, r²SCAN single point with band energies (34 atoms, 3×3×3 k-mesh, bands at 4 k-points): 10 s on 16 vCPUs (AMD EPYC).", "Our DFT code, r²SCAN DFPT Γ-point phonons, permittivity and Born charges with their ground state (34 atoms, 3×3×3 k-mesh, 4×4×4 k-mesh for the density and further k-points of its own for the field's response): 4.8 min on 16 vCPUs (AMD EPYC).", "pydefect, finite-size charge corrections, 10 runs: 2 to 3 s each on 4 vCPUs (AMD EPYC), summing to 27 s.", "Its runs, timed or not, include those on the perfect crystal, and the semilocal search for the defect's structures."]}}